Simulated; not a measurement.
{"formula": "Zn4BeS5", "space_group": "I-4m2", "property": "vacancy", "of": {"defect": "Zn vacancy", "site": ["Zn", "4e", 0, 0, 0.1981], "charge": 0}, "method": {"name": "r²SCAN supercell, relaxed in a fixed cell", "program": "dft", "known_error": "In 25 pure metals the vacancy's energy was 0.3 eV from the measured one on average and up to 1.1 eV off, and five vacancies other than O's in compounds with a gap were 0.2 to 1.1 eV too low; no alloy or metallic compound was checked, and of magnetic compounds only two oxides, whose O vacancies were 0.3 and 0.9 eV too high."}, "notes": ["It is in a supercell of 90 atoms that repeats every 11.2 Å.", "In the compound the chemical potential of Zn is at most its element's, and wherever it is lower, the vacancy costs less by as much.", "This functional tends to spread holes that may really be localised, with a distortion and a deep level, and no starting structure was made to localise a single one.", "Only the neutral defect was calculated, though in a crystal with a gap a charged one may cost less.", "An element's sites are numbered in the order in which the structure lists them.", "The remaining notes are on the crystal's structure and ground state.", "The gap in r²SCAN is typically 20 to 30% too narrow, by our tests."], "values": {"formation_energy_with_its_atom_put_in_its_element_eV": 4.48, "the_same_with_no_atom_moved_eV": 4.69, "element_as": "hcp Zn (space group P6_3/mmc)", "change_of_net_moment_muB": 0.0}, "structure": {"cell": {"a": 3.726, "c": 26.625}, "sites": [["Zn", "4e", 0, 0, 0.1981], ["Zn", "4e", 0, 0, 0.4057], ["Be", "2a", 0, 0, 0], ["S", "2c", 0, 0.5, 0.25], ["S", "4f", 0, 0.5, 0.042], ["S", "4f", 0, 0.5, 0.6462]], "relaxed_in": "r²SCAN", "starting_structure": "a calculated one, made by putting other elements into a structure from the Materials Project or the Crystallography Open Database and relaxing it with the learned potential PET-OMat"}, "ground_state": {"method": "r²SCAN", "program": "dft", "energy_above_hull_meV_per_atom": 22, "magnetic_order": "none"}, "notes_on_the_results": {"notes": ["Of the sites that DFT relaxed, the cheapest is Zn1.", "Relaxing moves the nearest atoms: 4 S by 0.07 Å inwards.", "The crystal's gap in r²SCAN is 3.10 eV, and the vacancy leaves 2.0 holes in the valence band or near it. Electrons or holes crowd the band of so small a cell, and an estimate of that, 0.08 eV, has been taken off the energy.", "A learned potential (PET-OMat) gave DFT its first guesses, and found no other low minimum by pushing the atoms around this vacancy. Six further starting structures for DFT had a new bond between two of the vacancy's anions. Those gave no clearly lower form. Also relaxed: Zn2 from its first guess, 0.12 eV higher (its largest move is S's 0.08 Å); Zn2 from a starting structure with bonded anions, 0.12 eV higher (its largest move is S's 0.90 Å and its shortest new contact is S–S at 2.13 Å); Zn1 from a starting structure with bonded anions, 0.31 eV higher (its largest move is S's 0.81 Å and its shortest new contact is S–S at 2.13 Å); Zn2 from a starting structure with bonded anions, 0.38 eV higher; Zn1 from a starting structure with bonded anions, 0.41 eV higher; Zn2 from a starting structure with bonded anions, 0.78 eV higher. A hybrid might put the form with bonded anions lowest, since a functional without exact exchange favours holes that are spread out. HSE with 34.5% exact exchange and spin–orbit coupling puts the Te–Te pair of CdTe's Cd vacancy 0.52 eV under the tetrahedral form (Kavanagh et al., arXiv:2103.00984)."]}, "run_times": {"this_property": ["The learned potential PET-OMat, relaxations of a supercell with a vacancy (89 atoms, 2 defect positions): 46 s on 16 vCPUs (AMD EPYC).", "r²SCAN relaxation in a fixed cell, 10 runs (9 k-points): from 36 s (89 atoms, 5 steps) to 77 s (89 atoms, spin-polarised, 4 steps) on 16 vCPUs (AMD EPYC), summing to 8.4 min.", "r²SCAN single point, 20 runs (89 atoms, 9 k-points): from 26 s to 86 s (spin-polarised) on 16 vCPUs, summing to 20 min.", "r²SCAN single point, 2 runs: 4 s (10 atoms, 81 k-points) and 71 s (89 atoms, 9 k-points) on 4 vCPUs (AMD EPYC 9R45).", "Together these used 7.9 vCPU-hours.", "Its runs, timed or not, include those on the perfect crystal, but not any shared ones behind its element's energy."]}}